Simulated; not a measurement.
{"formula": "Ni2TiGe", "space_group": "Fm-3m", "property": "vacancy", "of": {"defect": "Ge vacancy", "ends_as": "Ni on Ge's site beside a vacancy of Ni", "charge": 0}, "method": {"name": "r²SCAN supercell, relaxed in a fixed cell", "program": "dft", "known_error": "In 25 pure metals the vacancy's energy was 0.3 eV from the measured one on average and up to 1.1 eV off; no alloy or metallic compound was checked, and of magnetic compounds only two oxides, whose O vacancies were 0.3 and 0.9 eV too high."}, "notes": ["It is in a supercell of 64 atoms that repeats every 10.1 Å.", "In the compound the chemical potential of Ge is at most its element's, and wherever it is lower, the vacancy costs less by as much."], "values": {"formation_energy_with_its_atom_put_in_its_element_eV": 0.8, "the_same_with_no_atom_moved_eV": 3.01, "element_as": "Ge (space group Fd-3m)", "change_of_net_moment_muB": 0.0}, "structure": {"cell": {"a": 5.828}, "sites": [["Ni", "8c", 0.25, 0.25, 0.25], ["Ti", "4a", 0, 0, 0], ["Ge", "4b", 0.5, 0.5, 0.5]], "relaxed_in": "r²SCAN", "starting_structure": "a calculated one from the Alexandria database"}, "ground_state": {"method": "r²SCAN", "program": "dft", "energy_above_hull_meV_per_atom": 91, "magnetic_order": "none"}, "notes_on_the_results": {"notes": ["Relaxing moves the nearest atoms: 8 Ni by between 2.41 Å inwards and 0.32 Å outwards; 6 Ti by 0.19 Å inwards on average. One Ni atom moves into the empty site and leaves its own, so the defect is an antisite beside a vacancy of Ni. The distances that shorten by 0.4 Å or more, to under 3.6 Å, are 3 Ni–Ti from 4.83 to 2.70 Å, 3 Ni–Ni from 4.12 to 2.57 Å and 1 Ni–Ni from 5.05 to 2.74 Å.", "A learned potential (PET-OMat) gave DFT its first guess. It also pushed the atoms around this vacancy to look for other minima, and the lowest that it reached in that way led DFT to the form that counts. Such a search can miss a still lower one. Also relaxed: the same site from the undistorted crystal, 1.71 eV higher (its largest move is Ni's 0.25 Å). That comparison is only on the relaxation's coarser k-points."]}, "run_times": {"this_property": ["The learned potential PET-OMat, relaxations of a supercell with a vacancy (63 atoms, 1 defect position): 46 s on 16 vCPUs (Intel Xeon).", "r²SCAN relaxation in a fixed cell, 3 runs (3×3×3 k-mesh): from 21 s (63 atoms, 7 steps) to 52 s (64 atoms, 8 steps) on 16 vCPUs (AMD EPYC), summing to 2.0 min.", "r²SCAN single point, 6 runs: from 16 s (63 atoms, 3×3×3 k-mesh, spin-polarised) to 3.1 min (63 atoms, 6×6×6 k-mesh) on 16 vCPUs, summing to 6.7 min.", "r²SCAN single point, 3 runs: from 6 s (4 atoms, 432 k-points) to 45 s (63 atoms, 3×3×3 k-mesh) on 4 vCPUs (Intel Xeon), summing to 60 s.", "Together these used 2.6 vCPU-hours.", "Its runs, timed or not, include those on the perfect crystal, but not any shared ones behind its element's energy."]}}